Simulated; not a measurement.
{"title": "Diffusion of Al through V₂N, by V vacancies", "series": ["Al in conducting nitrides, on a metal's site", "Guests in V₂N, on the V site"], "method": "Plane-wave PAW DFT in our DFT code, in a neutral periodic cell of the ideal crystal, of fixed size, at 0 K, with no zero-point energy or spin–orbit coupling. The learned potential PET-MAD-S 1.6 proposed starting structures, and gives none of the values. r²SCAN relaxed them with quicker settings: a 2×2×2 k-mesh, a smearing of 0.2 eV, coarser grids, larger cores for a host's late metals, and plane waves that fade out around 390 eV. r²SCAN's energies are single points at those structures, on a 6×6×6 mesh (interpolated from a coarser one) with that cutoff at 510 eV and a search for lower electronic and magnetic states, and are extrapolated from a smearing of 0.1 eV to none. PBEsol, RPBE and optB86b-vdW gave single points on the coarse mesh, with spin only where r²SCAN has moments and with those structures stretched to each one's own lattice, and take r²SCAN's correction for the mesh. ", "search": "The potential found 25 forms and tried 88 paths between them. r²SCAN then made 18 relaxations, screened the saddles that could matter by single points, and made 21 climbing-image elastic bands, from bent starts. No saddle's vibrations were calculated. The search allows one vacancy, within 5.0 Å of the guest, and at most one host atom on a wrong site, so it leaves out clusters of vacancies. This is diffusion through the perfect lattice, while in a real film grain boundaries are often much faster.", "definitions": "The migration barrier is the highest saddle of the lowest path found on which the guest can travel without end, over the defect's lowest form. The pair has to travel as a whole, so the vacancy must also get round the guest, or leave it and come back. A binding energy is positive where the two attract. The activation energies are the highest saddle over the lone guest on its site, with and without the cost of making the vacancy, and hold at low temperature while few guests are paired. But where a vacancy costs less than the binding energy, most guests on these sites are paired in equilibrium, so the one with equilibrium vacancies counts from the pair, and equals the migration barrier. Clusters aren't allowed for. A guest that prefers another sort of site has to pay that difference too. A removed host atom goes to a reservoir at either of two limits. Each is where the host meets that pure element (body-centred cubic V; N₂ gas) or, if that comes first, where the other element's vacancies cost nothing. Each method has its own limits, which are named as in r²SCAN. These are outer bounds, which ignore antisites, the host's other compounds and any that the guest would form. A relaxation volume is by how much the defect would swell the crystal at a fixed shape (which the bulk modulus also assumes), and directions are on the conventional cell's three axes.", "known_errors": "Against measurements, the main method's activation energies with equilibrium vacancies, taken at a pure element's chemical potential or midway between the two and not at these records' narrower limits, were 51% off on average (2.25 eV, and at worst 101% too high, for Mo in MoSi₂) for 10 cases in TiC, ZrC, NbC, NiAl, MoSi₂, TiSi₂, CoSi₂ and TiN, and 9 were too high. That misses our mark for the values. The other functionals erred alike. The cell's size and the search's limits explain a part. The rest, which wasn't tested, is probably that real samples are off stoichiometry, and diffuse by clusters of defects or along boundaries. So diffusion in a real film may be many decades faster. The barrier wasn't checked apart from the other terms. In tests, a final mesh 1.6 times as dense moved 9 barriers by 0.01 eV on average (0.4% of their size, and 0.03 eV at most), and 21 vacancies' formation energies by 0.03 eV on average (1.4% of their size, and 0.13 eV at most). Cells of twice the size moved 14 barriers by 0.09 eV on average (3.0% of their size, and 0.39 eV at most), and 12 vacancies' formation energies by 0.07 eV on average (2.3% of their size, and 0.29 eV at most). VASP in our DFT code's place moved 7 barriers by 0.01 eV on average (0.3% of their size, and 0.02 eV at most), and 4 vacancies' formation energies by 0.01 eV on average (0.3% of their size, and 0.02 eV at most). The search can miss a lower path or form. Of 53 routes that a test searched again, twice as hard and with other potentials, 4 ended with a saddle or a resting form over 0.1 eV lower, and 2 with one that much higher, by up to 23% of the barrier. Binding energies are less sure in proportion. The denser mesh moved 7 of them by 0.03 eV on average (9% of their size, and 0.06 eV at most), and the larger cells moved 10 by 0.04 eV (10%, and 0.14 eV at most).", "host": {"name": "V₂N", "structure": "ε-Fe₂N type, a hexagonal metal with half its octahedral holes filled", "space_group": "P-31m (162)", "r²SCAN lattice constants, Å": [4.876, 4.876, 4.515], "r²SCAN bulk modulus, GPa": 287, "supercell": "108 sites, at least 10.75 Å from their images", "formation energy, eV per atom": {"r²SCAN": -1.1, "PBEsol": -1.12, "RPBE": -0.85, "optB86b-vdW": -1.1}, "r²SCAN mean Bader charges, e": {"V": 0.89, "N": -1.79}, "r²SCAN chemical potentials, in eV from the pure elements'": {"V-rich": {"V": 0.0, "N": -3.29}, "N-rich": {"V": -1.64, "N": 0.0}}}, "values": {"migration barrier, eV": {"r²SCAN": 2.62, "PBEsol": 2.72, "RPBE": 2.51, "optB86b-vdW": 2.6}, "vacancy's formation energy, eV": {"against pure V": {"r²SCAN": 2.77, "PBEsol": 3.0, "RPBE": 2.48, "optB86b-vdW": 2.88}, "V-rich": {"r²SCAN": 2.77, "PBEsol": 3.0, "RPBE": 2.48, "optB86b-vdW": 2.88}, "N-rich": {"r²SCAN": 1.13, "PBEsol": 1.31, "RPBE": 1.21, "optB86b-vdW": 1.23}}, "activation energy with equilibrium vacancies, eV": {"V-rich": {"r²SCAN": 5.25, "PBEsol": 5.58, "RPBE": 4.86, "optB86b-vdW": 5.32}, "N-rich": {"r²SCAN": 3.61, "PBEsol": 3.89, "RPBE": 3.59, "optB86b-vdW": 3.68}}, "binding energy of the lowest pair, eV": {"r²SCAN": 0.14, "PBEsol": 0.14, "RPBE": 0.13, "optB86b-vdW": 0.15}, "activation energy at a fixed concentration of vacancies, eV": {"r²SCAN": 2.48, "PBEsol": 2.58, "RPBE": 2.38, "optB86b-vdW": 2.44}, "r²SCAN binding energy of a pair 4.84 Å apart, partly with the quicker settings, eV": 0.0, "the path's highest hop that moves the guest": {"in which": "the guest moves 2.73 Å", "its top over the lowest pair, eV": {"r²SCAN": 1.33, "PBEsol": 1.31, "RPBE": 1.19, "optB86b-vdW": 1.23}}, "directions": "That barrier is for travel within the (0 0 1) plane or any equivalent. A vacancy that goes further than 5.0 Å from the guest wasn't tried, and might open more directions at that barrier.", "migration barrier in all three dimensions (an upper bound), eV": {"r²SCAN": 2.74, "PBEsol": 2.89, "RPBE": 2.67, "optB86b-vdW": 2.75}, "agreement": "r²SCAN, PBEsol, RPBE and optB86b-vdW put the migration barrier from 2.51 to 2.72 eV, a spread of 8% of r²SCAN's value."}, "rates": {"about": "Each is log₁₀ of a rate in s⁻¹, as ν exp(−E/kT) with that functional's energy. ν is 5.8 THz, the frequency in a sine-shaped well of the limiting hop's r²SCAN height, length and mass. That leaves out the entropy and the number of equivalent hops, which can add two or more decades, and an error of 0.1 eV is 0.75 decades at 400 °C.", "one pair's passages over the highest saddle": {"100 °C": {"r²SCAN": -22.6, "PBEsol": -24.0, "RPBE": -21.2, "optB86b-vdW": -22.3}, "400 °C": {"r²SCAN": -6.9, "PBEsol": -7.6, "RPBE": -6.1, "optB86b-vdW": -6.7}, "800 °C": {"r²SCAN": 0.5, "PBEsol": -0.0, "RPBE": 1.0, "optB86b-vdW": 0.6}}}, "the lowest form, in r²SCAN": {"form": "The guest is on a site of V, 0.05 Å from its centre. Empty site: V (2.8 Å from the guest).", "guest's nearest atoms' distances, Å": {"N": [1.96, 2.0, 2.06]}, "guest's Bader charge, e": 1.74, "guest's Bader volume, Å³": 7.2, "guest's moment, μB": 0.0, "relaxation volume, Å³": -2.0, "atoms around the guest (x y z from it, Å)": "N -0.77 -1.35 -1.19; N 1.63 0.01 -1.16; N -0.82 1.52 1.12; V -2.36 -1.32 -0.06; V -1.60 0.04 2.18; V 0.83 -1.39 2.20; V 0.85 1.45 2.18; V 0.78 -1.34 -2.35; V 2.49 -1.35 0.00; V 2.44 1.46 -0.03; V -2.44 1.47 0.00; V -1.64 0.05 -2.34; V 0.87 1.44 -2.32; V 0.03 2.89 -0.01; N 1.62 -2.74 1.06; N -3.23 0.06 -1.16; N 1.64 2.86 -1.17"}, "the highest saddle, in r²SCAN": {"on a hop in which": "an atom of V moves 2.74 Å", "that atom's nearest atoms' distances, Å": {"N": [1.89, 2.1, 2.4], "V": [2.29, 2.42]}, "guest's nearest atoms' distances, Å": {"N": [1.99, 2.01, 2.06]}, "guest's Bader charge, e": 1.71, "guest's Bader volume, Å³": 7.3, "guest's moment, μB": 0.0, "relaxation volume, Å³": 0.5, "atoms around the guest (x y z from it, Å)": "N -0.77 -1.46 -1.11; N 1.64 0.02 -1.16; N -0.80 1.54 1.12; V -1.58 0.08 2.20; V -2.43 -1.24 -0.01; V 0.84 -1.38 2.21; V 0.87 1.47 2.17; V 0.80 -1.35 -2.32; V -1.61 0.02 -2.31; V 2.50 -1.32 0.00; V -2.43 1.50 0.00; V 0.86 1.44 -2.31; V 2.46 1.46 -0.03; V 0.05 2.90 -0.02; N 1.68 -2.71 1.08; N -3.23 0.10 -1.19"}, "path": {"about": "Energies here are r²SCAN's with the quicker settings, over form A, which is the lowest with the final ones. These hops can be repeated without end, and each round advances the guest by 2.44 Å along [1 1 0] on average.", "forms": {"A": {"energy, eV": 0.0, "form": "The guest is on a site of V, 0.05 Å from its centre. Empty site: V (2.8 Å from the guest)."}, "B": {"energy, eV": 0.11, "form": "The guest is on a site of V, 0.08 Å from its centre. Empty site: V (2.8 Å from the guest)."}, "C": {"energy, eV": 0.15, "form": "The guest is on a site of V, 0.03 Å from its centre. Empty site: V (4.9 Å from the guest)."}, "D": {"energy, eV": 0.16, "form": "The guest is on a site of V, 0.04 Å from its centre. Empty site: V (3.9 Å from the guest)."}, "E": {"energy, eV": 0.02, "form": "The guest is on a site of V, 0.05 Å from its centre. Empty site: V (2.8 Å from the guest)."}}, "hops": [{"from": "A", "to": "B", "in which": "an atom of V moves 2.7 Å", "top, eV": 2.3}, {"from": "B", "to": "A", "in which": "an atom of V moves 2.7 Å", "top, eV": 2.3}, {"from": "A", "to": "C", "in which": "an atom of V moves 2.74 Å", "top, eV": 2.64}, {"from": "C", "to": "D", "in which": "an atom of V moves 2.64 Å", "top, eV": 2.31}, {"from": "D", "to": "E", "in which": "an atom of V moves 2.65 Å", "top, eV": 2.36}, {"from": "E", "to": "A", "in which": "the guest moves 2.73 Å", "top, eV": 1.33}]}, "run_times": ["r²SCAN relaxation of the perfect supercell, in our DFT code (108 atoms): 55 s on 16 vCPUs (AMD EPYC).", "r²SCAN single points at the full cutoff, on the fine mesh with a search for lower electronic states, and on the coarse mesh, in our DFT code, 11 runs (107 to 108 atoms): 633 to 1,333 s each on 16 vCPUs (AMD EPYC).", "single points in PBEsol, RPBE, optB86b-vdW, in our DFT code, 4 runs (107 to 108 atoms): 103 to 3,727 s each on 8 vCPUs (AMD EPYC).", "relaxations of a reference crystal or molecule in each functional, in our DFT code, 8 runs (1 to 9 atoms): 4 to 49 s each on 8 vCPUs (AMD EPYC).", "a search for forms and paths with the learned potential PET-MAD-S 1.6, which only proposes structures (107 atoms): 1,191 s on 8 vCPUs (AMD EPYC).", "a stretch of the search for the lowest path, which is many r²SCAN relaxations and elastic bands, in our DFT code, 4 runs (107 atoms): 1,801 to 2,957 s each on 16 vCPUs (AMD EPYC).", "single points in HSE06, in our DFT code (107 atoms): 490 s on one H200.", "a search for single sites' forms with the learned potential PET-MAD-S 1.6, which only proposes structures, 2 runs (107 to 108 atoms): 85 to 533 s each on 4 vCPUs (AMD EPYC).", "r²SCAN relaxations of one site, in our DFT code, 2 runs (107 to 108 atoms): 133 to 436 s each on 8 vCPUs (AMD EPYC, Intel Xeon)."]}